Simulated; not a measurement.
{"material": "amorphous Y₀.₈Ta₀.₂O₁.₇ on GaN", "family": "amorphous insulators on GaN and silicon carbide", "design": {"channel": "GaN", "host": "Y", "guest": "Ta", "share": 0.2, "nitrogen": 0}, "what": "one periodic stack of amorphous Y₀.₈Ta₀.₂O₁.₇ and GaN(0001), with two interfaces", "formula": "Ga120Ta8Y32H18N120O77", "method": "Quenched from the melt with the learned potential PET-MAD, and partly relaxed in r²SCAN with the channel's inner planes held. The barriers use this stack's line-up, HSE06 edges for the channel, and dielectric-dependent PBE0 edges for the vibrating glass. The channel is two mirrored halves, whose backs are capped with hydrogen and face each other across a gap.", "check_against_measurements": {"summary": "Barriers for holes were compared with 18 photoemission values from three groups, mostly of simple oxides on GaN. A change of insulator within one group's values was 0.63 eV off, against 1.03 eV for predicting no change, but among the metal oxides alone it was hardly better than predicting no change. Barriers for electrons failed the same check (1.6 eV off, no better than no change), and oxynitrides, the interface's own dipole and the other properties are unchecked.", "properties": {"barrier for holes": {"bar": "missed, with an error in a change of 0.63 eV, where 0.5 was allowed and predicting no change gives 1.03", "least_change_taken_as_resolved": "0.65 eV"}}, "failed": {"barrier for electrons": "an error in a change of 1.63 eV, against a bar of 0.50 and 1.60 for predicting no change"}}, "known_limit": "Against 12 measured cases on GaN and SiC, ten of this method's conduction edges were within about 0.8 eV, as often high as low. MgO's was about 3 eV too low, and that of an oxide of Al and Ti 1.5 eV too high. So a change in the barrier for electrons between insulators was no better than predicting none.", "caveats": ["By our own rule, a cell is partly crystallised if its cations' strongest Bragg peak is over half a perfect crystal's. Glassy ones have 0.15 to 0.4 of it, and some lie between.", "The hybrid's gaps of these glasses can miss those of real films by about 2 eV either way. Silica's is 9.9 eV against a measured 8.9 (Afanas'ev and Stesmans, 2000), and MgO's barriers on GaN are 2.3 eV for holes and 0.1 for electrons, against a measured 1.2 and 2.8 (Supardan and colleagues, 2019)."], "quench_ps": 13.8, "partly_crystallised": false, "strongest_bragg_peak_of_the_cations": 0.186, "barriers_ev": {"electrons": 1.429, "holes": 1.255}, "r2scan_gap_at_one_k_point_ev": 2.267, "largest_force_left_ev_angstrom": 0.074, "structure_from_learned_potential": {"lattice_angstrom": [[9.567, 5.524, 0.0], [-9.567, 5.524, 0.0], [0.0, 0.0, 47.691]], "sites_fractional": [["Ga", 0.0013, 0.4999, 0.5869], ["Ga", 0.1631, 0.8249, 0.5861], ["Ga", 0.9944, 0.9943, 0.5904], ["Ga", 0.1649, 0.3316, 0.581], ["Ga", 0.3326, 0.6668, 0.587], ["Ga", 0.3305, 0.1634, 0.5882], ["Ga", 0.4972, 0.4939, 0.5895], ["Ga", 0.6643, 0.8279, 0.5895], ["Ga", 0.4942, 0.9972, 0.589], ["Ga", 0.6609, 0.3294, 0.5883], ["Ga", 0.8305, 0.6636, 0.5905], ["Ga", 0.8287, 0.1702, 0.5904], ["N", 0.1662, 0.6621, 0.5728], ["N", 0.3278, 0.9962, 0.5743], ["N", 0.1599, 0.1611, 0.5753], ["N", 0.3328, 0.4983, 0.5743], ["N", 0.501, 0.8311, 0.5749], ["N", 0.4948, 0.3294, 0.5743], ["N", 0.6637, 0.662, 0.5757], ["N", 0.8307, 0.0005, 0.577], ["N", 0.6631, 0.1646, 0.5746], ["N", 0.8322, 0.4991, 0.5757], ["N", 0.9959, 0.8302, 0.5753], ["N", 0.9967, 0.33, 0.5744], ["Ga", 0.1668, 0.6663, 0.5328], ["Ga", 0.3333, 0.9996, 0.5338], ["Ga", 0.1658, 0.1636, 0.5334], ["Ga", 0.3355, 0.5017, 0.5331], ["Ga", 0.5011, 0.8339, 0.5341], ["Ga", 0.4996, 0.333, 0.5339], ["Ga", 0.6667, 0.6663, 0.5346], ["Ga", 0.8329, 0.0003, 0.5351], ["Ga", 0.666, 0.1663, 0.5342], ["Ga", 0.8326, 0.5005, 0.5344], ["Ga", 0.9988, 0.8326, 0.5343], ["Ga", 0.9975, 0.3325, 0.533], ["N", 0.0, 0.5, 0.5204], ["N", 0.1667, 0.8333, 0.5204], ["N", 0.0, 0.0, 0.5204], ["N", 0.1667, 0.3333, 0.5204], ["N", 0.3333, 0.6667, 0.5204], ["N", 0.3333, 0.1667, 0.5204], ["N", 0.5, 0.5, 0.5204], ["N", 0.6667, 0.8333, 0.5204], ["N", 0.5, 0.0, 0.5204], ["N", 0.6667, 0.3333, 0.5204], ["N", 0.8333, 0.6667, 0.5204], ["N", 0.8333, 0.1667, 0.5204], ["Ga", 0.0, 0.5, 0.4794], ["Ga", 0.1667, 0.8333, 0.4794], ["Ga", 0.0, 0.0, 0.4794], ["Ga", 0.1667, 0.3333, 0.4794], ["Ga", 0.3333, 0.6667, 0.4794], ["Ga", 0.3333, 0.1667, 0.4794], ["Ga", 0.5, 0.5, 0.4794], ["Ga", 0.6667, 0.8333, 0.4794], ["Ga", 0.5, 0.0, 0.4794], ["Ga", 0.6667, 0.3333, 0.4794], ["Ga", 0.8333, 0.6667, 0.4794], ["Ga", 0.8333, 0.1667, 0.4794], ["N", 0.1667, 0.6667, 0.466], ["N", 0.3333, 1.0, 0.466], ["N", 0.1667, 0.1667, 0.466], ["N", 0.3333, 0.5, 0.466], ["N", 0.5, 0.8333, 0.466], ["N", 0.5, 0.3333, 0.466], ["N", 0.6667, 0.6667, 0.466], ["N", 0.8333, 1.0, 0.466], ["N", 0.6667, 0.1667, 0.466], ["N", 0.8333, 0.5, 0.466], ["N", 0.0, 0.8333, 0.466], ["N", 1.0, 0.3333, 0.466], ["Ga", 0.1667, 0.6667, 0.4249], ["Ga", 0.3333, 1.0, 0.4249], ["Ga", 0.1667, 0.1667, 0.4249], ["Ga", 0.3333, 0.5, 0.4249], ["Ga", 0.5, 0.8333, 0.4249], ["Ga", 0.5, 0.3333, 0.4249], ["Ga", 0.6667, 0.6667, 0.4249], ["Ga", 0.8333, 1.0, 0.4249], ["Ga", 0.6667, 0.1667, 0.4249], ["Ga", 0.8333, 0.5, 0.4249], ["Ga", 0.0, 0.8333, 0.4249], ["Ga", 1.0, 0.3333, 0.4249], ["N", 0.0, 0.5, 0.4115], ["N", 0.1667, 0.8333, 0.4115], ["N", 0.0, 0.0, 0.4115], ["N", 0.1667, 0.3333, 0.4115], ["N", 0.3333, 0.6667, 0.4115], ["N", 0.3333, 0.1667, 0.4115], ["N", 0.5, 0.5, 0.4115], ["N", 0.6667, 0.8333, 0.4115], ["N", 0.5, 0.0, 0.4115], ["N", 0.6667, 0.3333, 0.4115], ["N", 0.8333, 0.6667, 0.4115], ["N", 0.8333, 0.1667, 0.4115], ["Ga", 0.0, 0.5, 0.3705], ["Ga", 0.1667, 0.8333, 0.3705], ["Ga", 0.0, 0.0, 0.3705], ["Ga", 0.1667, 0.3333, 0.3705], ["Ga", 0.3333, 0.6667, 0.3705], ["Ga", 0.3333, 0.1667, 0.3705], ["Ga", 0.5, 0.5, 0.3705], ["Ga", 0.6667, 0.8333, 0.3705], ["Ga", 0.5, 0.0, 0.3705], ["Ga", 0.6667, 0.3333, 0.3705], ["Ga", 0.8333, 0.6667, 0.3705], ["Ga", 0.8333, 0.1667, 0.3705], ["N", 0.1667, 0.6667, 0.3571], ["N", 0.3333, 1.0, 0.3571], ["N", 0.1667, 0.1667, 0.3571], ["N", 0.3333, 0.5, 0.3571], ["N", 0.5, 0.8333, 0.3571], ["N", 0.5, 0.3333, 0.3571], ["N", 0.6667, 0.6667, 0.3571], ["N", 0.8333, 1.0, 0.3571], ["N", 0.6667, 0.1667, 0.3571], ["N", 0.8333, 0.5, 0.3571], ["N", 0.0, 0.8333, 0.3571], ["N", 1.0, 0.3333, 0.3571], ["H", 0.3333, 1.0, 0.3357], ["H", 0.1667, 0.1667, 0.3357], ["H", 0.3333, 0.5, 0.3357], ["H", 0.5, 0.8333, 0.3357], ["H", 0.6667, 0.6667, 0.3357], ["H", 0.6667, 0.1667, 0.3357], ["H", 0.8333, 0.5, 0.3357], ["H", 0.0, 0.8333, 0.3357], ["H", 1.0, 0.3333, 0.3357], ["Ga", 0.009, 0.512, 0.9992], ["Ga", 0.1704, 0.8403, 0.0024], ["Ga", 0.0011, 0.0029, 0.0002], ["Ga", 0.1655, 0.3362, 0.001], ["Ga", 0.3376, 0.6655, 0.001], ["Ga", 0.332, 0.1708, 0.0014], ["Ga", 0.5057, 0.5015, 0.9995], ["Ga", 0.669, 0.8351, 0.9999], ["Ga", 0.4982, 0.9948, 0.9989], ["Ga", 0.6658, 0.3304, 0.0004], ["Ga", 0.8374, 0.6709, 0.0001], ["Ga", 0.8333, 0.17, 0.9977], ["N", 0.1737, 0.6741, 0.0142], ["N", 0.3374, 0.0064, 0.0139], ["N", 0.1646, 0.1683, 0.0139], ["N", 0.336, 0.4977, 0.0136], ["N", 0.5027, 0.8336, 0.0139], ["N", 0.5011, 0.3343, 0.0139], ["N", 0.6716, 0.6702, 0.0136], ["N", 0.8357, 0.0046, 0.0126], ["N", 0.6655, 0.163, 0.0128], ["N", 0.8351, 0.5018, 0.0123], ["N", 0.0008, 0.837, 0.014], ["N", 0.9988, 0.3383, 0.0128], ["Ga", 0.1676, 0.6671, 0.0548], ["Ga", 0.3348, 0.0012, 0.0546], ["Ga", 0.1662, 0.1666, 0.0548], ["Ga", 0.3341, 0.4996, 0.0544], ["Ga", 0.5006, 0.8338, 0.0544], ["Ga", 0.5003, 0.3338, 0.0545], ["Ga", 0.6674, 0.6673, 0.0543], ["Ga", 0.8335, 0.001, 0.0539], ["Ga", 0.6666, 0.1656, 0.0538], ["Ga", 0.8338, 0.5003, 0.0539], ["Ga", 0.9997, 0.8338, 0.0548], ["Ga", 0.9991, 0.3336, 0.0539], ["N", 0.0, 0.5, 0.0679], ["N", 0.1667, 0.8333, 0.0679], ["N", 0.0, 0.0, 0.0679], ["N", 0.1667, 0.3333, 0.0679], ["N", 0.3333, 0.6667, 0.0679], ["N", 0.3333, 0.1667, 0.0679], ["N", 0.5, 0.5, 0.0679], ["N", 0.6667, 0.8333, 0.0679], ["N", 0.5, 0.0, 0.0679], ["N", 0.6667, 0.3333, 0.0679], ["N", 0.8333, 0.6667, 0.0679], ["N", 0.8333, 0.1667, 0.0679], ["Ga", 0.0, 0.5, 0.1089], ["Ga", 0.1667, 0.8333, 0.1089], ["Ga", 0.0, 0.0, 0.1089], ["Ga", 0.1667, 0.3333, 0.1089], ["Ga", 0.3333, 0.6667, 0.1089], ["Ga", 0.3333, 0.1667, 0.1089], ["Ga", 0.5, 0.5, 0.1089], ["Ga", 0.6667, 0.8333, 0.1089], ["Ga", 0.5, 0.0, 0.1089], ["Ga", 0.6667, 0.3333, 0.1089], ["Ga", 0.8333, 0.6667, 0.1089], ["Ga", 0.8333, 0.1667, 0.1089], ["N", 0.1667, 0.6667, 0.1223], ["N", 0.3333, 1.0, 0.1223], ["N", 0.1667, 0.1667, 0.1223], ["N", 0.3333, 0.5, 0.1223], ["N", 0.5, 0.8333, 0.1223], ["N", 0.5, 0.3333, 0.1223], ["N", 0.6667, 0.6667, 0.1223], ["N", 0.8333, 1.0, 0.1223], ["N", 0.6667, 0.1667, 0.1223], ["N", 0.8333, 0.5, 0.1223], ["N", 0.0, 0.8333, 0.1223], ["N", 1.0, 0.3333, 0.1223], ["Ga", 0.1667, 0.6667, 0.1634], ["Ga", 0.3333, 1.0, 0.1634], ["Ga", 0.1667, 0.1667, 0.1634], ["Ga", 0.3333, 0.5, 0.1634], ["Ga", 0.5, 0.8333, 0.1634], ["Ga", 0.5, 0.3333, 0.1634], ["Ga", 0.6667, 0.6667, 0.1634], ["Ga", 0.8333, 1.0, 0.1634], ["Ga", 0.6667, 0.1667, 0.1634], ["Ga", 0.8333, 0.5, 0.1634], ["Ga", 0.0, 0.8333, 0.1634], ["Ga", 1.0, 0.3333, 0.1634], ["N", 0.0, 0.5, 0.1768], ["N", 0.1667, 0.8333, 0.1768], ["N", 0.0, 0.0, 0.1768], ["N", 0.1667, 0.3333, 0.1768], ["N", 0.3333, 0.6667, 0.1768], ["N", 0.3333, 0.1667, 0.1768], ["N", 0.5, 0.5, 0.1768], ["N", 0.6667, 0.8333, 0.1768], ["N", 0.5, 0.0, 0.1768], ["N", 0.6667, 0.3333, 0.1768], ["N", 0.8333, 0.6667, 0.1768], ["N", 0.8333, 0.1667, 0.1768], ["Ga", 0.0, 0.5, 0.2178], ["Ga", 0.1667, 0.8333, 0.2178], ["Ga", 0.0, 0.0, 0.2178], ["Ga", 0.1667, 0.3333, 0.2178], ["Ga", 0.3333, 0.6667, 0.2178], ["Ga", 0.3333, 0.1667, 0.2178], ["Ga", 0.5, 0.5, 0.2178], ["Ga", 0.6667, 0.8333, 0.2178], ["Ga", 0.5, 0.0, 0.2178], ["Ga", 0.6667, 0.3333, 0.2178], ["Ga", 0.8333, 0.6667, 0.2178], ["Ga", 0.8333, 0.1667, 0.2178], ["N", 0.1667, 0.6667, 0.2313], ["N", 0.3333, 1.0, 0.2313], ["N", 0.1667, 0.1667, 0.2313], ["N", 0.3333, 0.5, 0.2313], ["N", 0.5, 0.8333, 0.2313], ["N", 0.5, 0.3333, 0.2313], ["N", 0.6667, 0.6667, 0.2313], ["N", 0.8333, 1.0, 0.2313], ["N", 0.6667, 0.1667, 0.2313], ["N", 0.8333, 0.5, 0.2313], ["N", 0.0, 0.8333, 0.2313], ["N", 1.0, 0.3333, 0.2313], ["H", 0.3333, 1.0, 0.2526], ["H", 0.1667, 0.1667, 0.2526], ["H", 0.3333, 0.5, 0.2526], ["H", 0.5, 0.8333, 0.2526], ["H", 0.6667, 0.6667, 0.2526], ["H", 0.6667, 0.1667, 0.2526], ["H", 0.8333, 0.5, 0.2526], ["H", 0.0, 0.8333, 0.2526], ["H", 1.0, 0.3333, 0.2526], ["O", 0.4941, 0.8393, 0.6795], ["Y", 0.0594, 0.7157, 0.7075], ["O", 0.4836, 0.8449, 0.7857], ["O", 0.8224, 0.198, 0.6284], ["O", 0.801, 0.5641, 0.8657], ["O", 0.498, 0.4013, 0.7438], ["O", 0.181, 0.0245, 0.8063], ["Y", 0.7401, 0.7356, 0.877], ["O", 0.2519, 0.386, 0.8586], ["Y", 0.1883, 0.9647, 0.6496], ["O", 0.6706, 0.3995, 0.6807], ["O", 0.6759, 0.8389, 0.9614], ["Y", 0.8216, 0.9967, 0.9331], ["O", 0.1989, 0.6588, 0.8439], ["O", 0.048, 0.5475, 0.9616], ["O", 0.81, 0.7909, 0.831], ["O", 0.6045, 0.1124, 0.6818], ["Y", 0.471, 0.1466, 0.9395], ["O", 0.5977, 0.6388, 0.7868], ["Y", 0.6513, 0.833, 0.81], ["Y", 0.66, 0.0088, 0.6489], ["O", 0.8952, 0.3751, 0.8575], ["O", 0.8469, 0.2893, 0.7641], ["Ta", 0.4274, 0.9699, 0.6939], ["O", 0.0935, 0.762, 0.9118], ["Y", 0.4469, 0.3871, 0.8787], ["Y", 0.9821, 0.3734, 0.9361], ["O", 0.4733, 0.4786, 0.6273], ["Y", 0.2727, 0.7671, 0.9388], ["O", 0.871, 0.6907, 0.9601], ["O", 0.0003, 0.5703, 0.6735], ["Ta", 0.7269, 0.3376, 0.8775], ["O", 0.2441, 0.8156, 0.6738], ["O", 0.3703, 0.9708, 0.9071], ["O", 0.5428, 0.5838, 0.852], ["O", 0.8137, 0.9695, 0.6759], ["O", 0.181, 0.79, 0.7824], ["O", 0.3533, 0.0891, 0.6813], ["O", 0.6736, 0.8218, 0.6295], ["O", 0.1662, 0.8611, 0.9638], ["Y", 0.4592, 0.6193, 0.6568], ["Y", 0.6406, 0.0824, 0.7691], ["Ta", 0.1661, 0.6415, 0.6494], ["O", 0.089, 0.8379, 0.859], ["O", 0.3104, 0.1558, 0.6261], ["O", 0.1123, 0.4816, 0.8962], ["Y", 0.0207, 0.6035, 0.8746], ["O", 0.1674, 0.032, 0.9161], ["Ta", 0.2359, 0.9773, 0.8813], ["O", 0.4216, 0.4438, 0.686], ["O", 0.6774, 0.8798, 0.8992], ["O", 0.7857, 0.0399, 0.7929], ["O", 0.4551, 0.0845, 0.7887], ["O", 0.8244, 0.6833, 0.6294], ["Y", 0.2526, 0.4588, 0.7145], ["Y", 0.5161, 0.6711, 0.9361], ["O", 0.8373, 0.1748, 0.9588], ["O", 0.8749, 0.5957, 0.8002], ["Y", 0.0462, 0.3001, 0.872], ["Y", 0.6363, 0.848, 0.7132], ["O", 0.2431, 0.5594, 0.6744], ["Y", 0.5305, 0.9395, 0.8825], ["O", 0.2844, 0.152, 0.8672], ["O", 0.988, 0.9684, 0.6295], ["O", 0.4517, 0.3688, 0.8021], ["O", 0.6477, 0.3139, 0.962], ["O", 0.4849, 0.9839, 0.6262], ["O", 0.3773, 0.9889, 0.8529], ["Ta", 0.0175, 0.8409, 0.9383], ["O", 0.02, 0.4972, 0.6252], ["Y", 0.6779, 0.5349, 0.8229], ["O", 0.6838, 0.7016, 0.6822], ["Y", 0.9717, 0.1763, 0.7629], ["O", 0.0187, 0.1872, 0.913], ["O", 0.3194, 0.6534, 0.6253], ["O", 0.5215, 0.9581, 0.7299], ["Y", 0.3335, 0.7558, 0.7507], ["O", 0.4553, 0.6531, 0.7335], ["O", 0.8883, 0.8407, 0.9125], ["Ta", 0.4424, 0.4739, 0.7721], ["O", 0.3147, 0.1824, 0.962], ["O", 0.2714, 0.8957, 0.7257], ["O", 0.5047, 0.8222, 0.8436], ["O", 0.1518, 0.786, 0.6241], ["O", 0.2552, 0.4228, 0.7656], ["Y", 0.3897, 0.1676, 0.824], ["O", 0.1312, 0.5898, 0.7344], ["Y", 0.8183, 0.3761, 0.6537], ["Y", 0.6985, 0.4956, 0.936], ["O", 0.8157, 0.0082, 0.7354], ["O", 0.6939, 0.1587, 0.8867], ["O", 0.0089, 0.0024, 0.9594], ["O", 0.4622, 0.9693, 0.9607], ["O", 0.0683, 0.2585, 0.7187], ["Y", 0.9416, 0.5182, 0.764], ["O", 0.3916, 0.7285, 0.9043], ["O", 0.5443, 0.5197, 0.9622], ["O", 0.3144, 0.3429, 0.916], ["O", 0.8626, 0.5981, 0.7313], ["O", 0.1437, 0.3151, 0.962], ["Y", 0.991, 0.0476, 0.7075], ["O", 0.847, 0.4417, 0.9098], ["O", 0.5693, 0.3102, 0.9051], ["O", 0.9936, 0.8641, 0.6801], ["O", 0.588, 0.3239, 0.8485], ["O", 0.0794, 0.0377, 0.7479], ["Ta", 0.833, 0.8226, 0.654], ["Y", 0.3425, 0.6082, 0.8644], ["Y", 0.476, 0.3104, 0.6553], ["O", 0.3496, 0.6564, 0.963], ["Y", 0.2442, 0.0067, 0.7634], ["O", 0.6527, 0.3421, 0.626], ["Y", 0.3386, 0.8414, 0.8181], ["Y", 0.0079, 0.8141, 0.8155], ["O", 0.5984, 0.5752, 0.9066], ["Y", 0.6489, 0.5215, 0.7102], ["Ta", 0.1819, 0.2046, 0.9369]]}, "structure_after_r2scan": {"lattice_angstrom": [[9.567, 5.524, 0.0], [-9.567, 5.524, 0.0], [0.0, 0.0, 47.691]], "sites_fractional": [["Ga", 0.001, 0.4989, 0.5871], ["Ga", 0.1626, 0.8237, 0.5864], ["Ga", 0.9942, 0.9936, 0.5904], ["Ga", 0.1647, 0.3311, 0.5814], ["Ga", 0.3321, 0.6658, 0.5871], ["Ga", 0.3301, 0.1626, 0.5884], ["Ga", 0.4969, 0.4931, 0.5895], ["Ga", 0.664, 0.8269, 0.5894], ["Ga", 0.4939, 0.9968, 0.5892], ["Ga", 0.6608, 0.3287, 0.5884], ["Ga", 0.8302, 0.6629, 0.5905], ["Ga", 0.8287, 0.1692, 0.5904], ["N", 0.166, 0.6613, 0.5729], ["N", 0.3273, 0.9952, 0.5745], ["N", 0.1598, 0.1606, 0.5753], ["N", 0.3326, 0.4977, 0.5744], ["N", 0.5006, 0.8306, 0.5751], ["N", 0.4947, 0.3287, 0.5744], ["N", 0.6638, 0.6614, 0.5757], ["N", 0.8304, 0.9995, 0.577], ["N", 0.6629, 0.1639, 0.5747], ["N", 0.8322, 0.4987, 0.5757], ["N", 0.9958, 0.8295, 0.5754], ["N", 0.9965, 0.3293, 0.5745], ["Ga", 0.1668, 0.6662, 0.5329], ["Ga", 0.3334, 0.9995, 0.534], ["Ga", 0.1657, 0.1637, 0.5336], ["Ga", 0.3353, 0.5015, 0.5332], ["Ga", 0.501, 0.834, 0.5343], ["Ga", 0.4997, 0.333, 0.534], ["Ga", 0.6667, 0.6662, 0.5346], ["Ga", 0.8328, 0.0002, 0.5351], ["Ga", 0.6659, 0.1662, 0.5343], ["Ga", 0.8326, 0.5004, 0.5345], ["Ga", 0.9988, 0.8325, 0.5344], ["Ga", 0.9975, 0.3324, 0.5332], ["N", 0.0, 0.5, 0.5204], ["N", 0.1667, 0.8333, 0.5204], ["N", 0.0, 0.0, 0.5204], ["N", 0.1667, 0.3333, 0.5204], ["N", 0.3333, 0.6667, 0.5204], ["N", 0.3333, 0.1667, 0.5204], ["N", 0.5, 0.5, 0.5204], ["N", 0.6667, 0.8333, 0.5204], ["N", 0.5, 0.0, 0.5204], ["N", 0.6667, 0.3333, 0.5204], ["N", 0.8333, 0.6667, 0.5204], ["N", 0.8333, 0.1667, 0.5204], ["Ga", 0.0, 0.5, 0.4794], ["Ga", 0.1667, 0.8333, 0.4794], ["Ga", 0.0, 0.0, 0.4794], ["Ga", 0.1667, 0.3333, 0.4794], ["Ga", 0.3333, 0.6667, 0.4794], ["Ga", 0.3333, 0.1667, 0.4794], ["Ga", 0.5, 0.5, 0.4794], ["Ga", 0.6667, 0.8333, 0.4794], ["Ga", 0.5, 0.0, 0.4794], ["Ga", 0.6667, 0.3333, 0.4794], ["Ga", 0.8333, 0.6667, 0.4794], ["Ga", 0.8333, 0.1667, 0.4794], ["N", 0.1667, 0.6667, 0.466], ["N", 0.3333, 1.0, 0.466], ["N", 0.1667, 0.1667, 0.466], ["N", 0.3333, 0.5, 0.466], ["N", 0.5, 0.8333, 0.466], ["N", 0.5, 0.3333, 0.466], ["N", 0.6667, 0.6667, 0.466], ["N", 0.8333, 1.0, 0.466], ["N", 0.6667, 0.1667, 0.466], ["N", 0.8333, 0.5, 0.466], ["N", 0.0, 0.8333, 0.466], ["N", 1.0, 0.3333, 0.466], ["Ga", 0.1667, 0.6667, 0.4249], ["Ga", 0.3333, 1.0, 0.4249], ["Ga", 0.1667, 0.1667, 0.4249], ["Ga", 0.3333, 0.5, 0.4249], ["Ga", 0.5, 0.8333, 0.4249], ["Ga", 0.5, 0.3333, 0.4249], ["Ga", 0.6667, 0.6667, 0.4249], ["Ga", 0.8333, 1.0, 0.4249], ["Ga", 0.6667, 0.1667, 0.4249], ["Ga", 0.8333, 0.5, 0.4249], ["Ga", 0.0, 0.8333, 0.4249], ["Ga", 1.0, 0.3333, 0.4249], ["N", 0.0, 0.5, 0.4115], ["N", 0.1667, 0.8333, 0.4115], ["N", 0.0, 0.0, 0.4115], ["N", 0.1667, 0.3333, 0.4115], ["N", 0.3333, 0.6667, 0.4115], ["N", 0.3333, 0.1667, 0.4115], ["N", 0.5, 0.5, 0.4115], ["N", 0.6667, 0.8333, 0.4115], ["N", 0.5, 0.0, 0.4115], ["N", 0.6667, 0.3333, 0.4115], ["N", 0.8333, 0.6667, 0.4115], ["N", 0.8333, 0.1667, 0.4115], ["Ga", 0.0, 0.5, 0.3705], ["Ga", 0.1667, 0.8333, 0.3705], ["Ga", 0.0, 0.0, 0.3705], ["Ga", 0.1667, 0.3333, 0.3705], ["Ga", 0.3333, 0.6667, 0.3705], ["Ga", 0.3333, 0.1667, 0.3705], ["Ga", 0.5, 0.5, 0.3705], ["Ga", 0.6667, 0.8333, 0.3705], ["Ga", 0.5, 0.0, 0.3705], ["Ga", 0.6667, 0.3333, 0.3705], ["Ga", 0.8333, 0.6667, 0.3705], ["Ga", 0.8333, 0.1667, 0.3705], ["N", 0.1667, 0.6667, 0.3571], ["N", 0.3333, 1.0, 0.3571], ["N", 0.1667, 0.1667, 0.3571], ["N", 0.3333, 0.5, 0.3571], ["N", 0.5, 0.8333, 0.3571], ["N", 0.5, 0.3333, 0.3571], ["N", 0.6667, 0.6667, 0.3571], ["N", 0.8333, 1.0, 0.3571], ["N", 0.6667, 0.1667, 0.3571], ["N", 0.8333, 0.5, 0.3571], ["N", 0.0, 0.8333, 0.3571], ["N", 1.0, 0.3333, 0.3571], ["H", 0.3333, 1.0, 0.3357], ["H", 0.1667, 0.1667, 0.3357], ["H", 0.3333, 0.5, 0.3357], ["H", 0.5, 0.8333, 0.3357], ["H", 0.6667, 0.6667, 0.3357], ["H", 0.6667, 0.1667, 0.3357], ["H", 0.8333, 0.5, 0.3357], ["H", 0.0, 0.8333, 0.3357], ["H", 1.0, 0.3333, 0.3357], ["Ga", 0.0075, 0.5101, 0.9999], ["Ga", 0.1707, 0.8399, 0.0028], ["Ga", 0.0031, 0.0042, 0.0002], ["Ga", 0.167, 0.3366, 0.0012], ["Ga", 0.3359, 0.6671, 0.0011], ["Ga", 0.3354, 0.1712, 0.9993], ["Ga", 0.5074, 0.5027, 1.0], ["Ga", 0.6691, 0.8359, 0.9988], ["Ga", 0.4999, 0.9981, 0.9988], ["Ga", 0.6704, 0.3359, 0.9999], ["Ga", 0.8407, 0.6731, 0.0009], ["Ga", 0.8346, 0.171, 0.9976], ["N", 0.173, 0.6739, 0.0146], ["N", 0.3384, 0.0074, 0.0136], ["N", 0.1688, 0.1691, 0.0133], ["N", 0.3374, 0.5001, 0.0134], ["N", 0.5039, 0.8354, 0.0135], ["N", 0.5024, 0.3344, 0.0134], ["N", 0.6731, 0.6724, 0.0135], ["N", 0.8363, 0.0046, 0.0121], ["N", 0.6676, 0.1666, 0.0124], ["N", 0.8368, 0.5042, 0.0133], ["N", 0.0033, 0.84, 0.0145], ["N", 0.0001, 0.3373, 0.0131], ["Ga", 0.1674, 0.6671, 0.0549], ["Ga", 0.3351, 0.0019, 0.0544], ["Ga", 0.1672, 0.1667, 0.0544], ["Ga", 0.3342, 0.5, 0.0544], ["Ga", 0.5009, 0.8341, 0.0542], ["Ga", 0.5002, 0.3333, 0.0542], ["Ga", 0.6675, 0.6679, 0.0542], ["Ga", 0.8334, 0.0008, 0.0536], ["Ga", 0.6668, 0.1663, 0.0536], ["Ga", 0.8337, 0.5004, 0.0542], ["Ga", 0.9999, 0.8342, 0.055], ["Ga", 0.9991, 0.3334, 0.054], ["N", 0.0, 0.5, 0.0679], ["N", 0.1667, 0.8333, 0.0679], ["N", 0.0, 0.0, 0.0679], ["N", 0.1667, 0.3333, 0.0679], ["N", 0.3333, 0.6667, 0.0679], ["N", 0.3333, 0.1667, 0.0679], ["N", 0.5, 0.5, 0.0679], ["N", 0.6667, 0.8333, 0.0679], ["N", 0.5, 0.0, 0.0679], ["N", 0.6667, 0.3333, 0.0679], ["N", 0.8333, 0.6667, 0.0679], ["N", 0.8333, 0.1667, 0.0679], ["Ga", 0.0, 0.5, 0.1089], ["Ga", 0.1667, 0.8333, 0.1089], ["Ga", 0.0, 0.0, 0.1089], ["Ga", 0.1667, 0.3333, 0.1089], ["Ga", 0.3333, 0.6667, 0.1089], ["Ga", 0.3333, 0.1667, 0.1089], ["Ga", 0.5, 0.5, 0.1089], ["Ga", 0.6667, 0.8333, 0.1089], ["Ga", 0.5, 0.0, 0.1089], ["Ga", 0.6667, 0.3333, 0.1089], ["Ga", 0.8333, 0.6667, 0.1089], ["Ga", 0.8333, 0.1667, 0.1089], ["N", 0.1667, 0.6667, 0.1223], ["N", 0.3333, 1.0, 0.1223], ["N", 0.1667, 0.1667, 0.1223], ["N", 0.3333, 0.5, 0.1223], ["N", 0.5, 0.8333, 0.1223], ["N", 0.5, 0.3333, 0.1223], ["N", 0.6667, 0.6667, 0.1223], ["N", 0.8333, 1.0, 0.1223], ["N", 0.6667, 0.1667, 0.1223], ["N", 0.8333, 0.5, 0.1223], ["N", 0.0, 0.8333, 0.1223], ["N", 1.0, 0.3333, 0.1223], ["Ga", 0.1667, 0.6667, 0.1634], ["Ga", 0.3333, 1.0, 0.1634], ["Ga", 0.1667, 0.1667, 0.1634], ["Ga", 0.3333, 0.5, 0.1634], ["Ga", 0.5, 0.8333, 0.1634], ["Ga", 0.5, 0.3333, 0.1634], ["Ga", 0.6667, 0.6667, 0.1634], ["Ga", 0.8333, 1.0, 0.1634], ["Ga", 0.6667, 0.1667, 0.1634], ["Ga", 0.8333, 0.5, 0.1634], ["Ga", 0.0, 0.8333, 0.1634], ["Ga", 1.0, 0.3333, 0.1634], ["N", 0.0, 0.5, 0.1768], ["N", 0.1667, 0.8333, 0.1768], ["N", 0.0, 0.0, 0.1768], ["N", 0.1667, 0.3333, 0.1768], ["N", 0.3333, 0.6667, 0.1768], ["N", 0.3333, 0.1667, 0.1768], ["N", 0.5, 0.5, 0.1768], ["N", 0.6667, 0.8333, 0.1768], ["N", 0.5, 0.0, 0.1768], ["N", 0.6667, 0.3333, 0.1768], ["N", 0.8333, 0.6667, 0.1768], ["N", 0.8333, 0.1667, 0.1768], ["Ga", 0.0, 0.5, 0.2178], ["Ga", 0.1667, 0.8333, 0.2178], ["Ga", 0.0, 0.0, 0.2178], ["Ga", 0.1667, 0.3333, 0.2178], ["Ga", 0.3333, 0.6667, 0.2178], ["Ga", 0.3333, 0.1667, 0.2178], ["Ga", 0.5, 0.5, 0.2178], ["Ga", 0.6667, 0.8333, 0.2178], ["Ga", 0.5, 0.0, 0.2178], ["Ga", 0.6667, 0.3333, 0.2178], ["Ga", 0.8333, 0.6667, 0.2178], ["Ga", 0.8333, 0.1667, 0.2178], ["N", 0.1667, 0.6667, 0.2313], ["N", 0.3333, 1.0, 0.2313], ["N", 0.1667, 0.1667, 0.2313], ["N", 0.3333, 0.5, 0.2313], ["N", 0.5, 0.8333, 0.2313], ["N", 0.5, 0.3333, 0.2313], ["N", 0.6667, 0.6667, 0.2313], ["N", 0.8333, 1.0, 0.2313], ["N", 0.6667, 0.1667, 0.2313], ["N", 0.8333, 0.5, 0.2313], ["N", 0.0, 0.8333, 0.2313], ["N", 1.0, 0.3333, 0.2313], ["H", 0.3333, 1.0, 0.2526], ["H", 0.1667, 0.1667, 0.2526], ["H", 0.3333, 0.5, 0.2526], ["H", 0.5, 0.8333, 0.2526], ["H", 0.6667, 0.6667, 0.2526], ["H", 0.6667, 0.1667, 0.2526], ["H", 0.8333, 0.5, 0.2526], ["H", 0.0, 0.8333, 0.2526], ["H", 1.0, 0.3333, 0.2526], ["O", 0.4932, 0.8355, 0.6795], ["Y", 0.0586, 0.715, 0.7076], ["O", 0.4859, 0.846, 0.7853], ["O", 0.8221, 0.1952, 0.6285], ["O", 0.8037, 0.565, 0.8652], ["O", 0.4975, 0.4005, 0.7433], ["O", 0.1852, 0.024, 0.8064], ["Y", 0.7453, 0.7487, 0.8758], ["O", 0.2597, 0.401, 0.8573], ["Y", 0.1882, 0.9633, 0.6496], ["O", 0.6688, 0.395, 0.6808], ["O", 0.67, 0.8372, 0.9598], ["Y", 0.8256, 0.999, 0.9322], ["O", 0.201, 0.6707, 0.8442], ["O", 0.0359, 0.5362, 0.9625], ["O", 0.8148, 0.7901, 0.8294], ["O", 0.6051, 0.1085, 0.6822], ["Y", 0.5161, 0.1667, 0.9361], ["O", 0.5993, 0.6406, 0.7864], ["Y", 0.6521, 0.8326, 0.8101], ["Y", 0.659, 0.0069, 0.6489], ["O", 0.8865, 0.3568, 0.8608], ["O", 0.847, 0.2859, 0.7637], ["Ta", 0.4262, 0.9665, 0.6938], ["O", 0.1044, 0.7733, 0.9116], ["Y", 0.4508, 0.4015, 0.8779], ["Y", 0.9763, 0.3747, 0.9355], ["O", 0.4735, 0.4777, 0.6273], ["Y", 0.2898, 0.7926, 0.938], ["O", 0.879, 0.6984, 0.9619], ["O", 0.999, 0.5692, 0.6735], ["Ta", 0.7279, 0.3508, 0.8788], ["O", 0.2447, 0.8136, 0.6738], ["O", 0.3746, 0.9845, 0.9069], ["O", 0.5505, 0.5963, 0.8506], ["O", 0.8115, 0.9668, 0.6761], ["O", 0.1861, 0.7941, 0.782], ["O", 0.3542, 0.0869, 0.6811], ["O", 0.6729, 0.8206, 0.6294], ["O", 0.1658, 0.8583, 0.9643], ["Y", 0.4582, 0.6173, 0.6568], ["Y", 0.6422, 0.0804, 0.7689], ["Ta", 0.1646, 0.6389, 0.6495], ["O", 0.0883, 0.8453, 0.8594], ["O", 0.3087, 0.1543, 0.6262], ["O", 0.1212, 0.4927, 0.8961], ["Y", 0.0249, 0.6112, 0.8757], ["O", 0.1557, 0.032, 0.9149], ["Ta", 0.2385, 0.9852, 0.8811], ["O", 0.4214, 0.4427, 0.6859], ["O", 0.7189, 0.9261, 0.8917], ["O", 0.7865, 0.0389, 0.7927], ["O", 0.4567, 0.0845, 0.789], ["O", 0.8239, 0.6812, 0.6294], ["Y", 0.2524, 0.4557, 0.7144], ["Y", 0.5005, 0.6592, 0.9376], ["O", 0.8376, 0.1734, 0.9586], ["O", 0.8772, 0.5935, 0.7996], ["Y", 0.0581, 0.3056, 0.8733], ["Y", 0.6357, 0.845, 0.7132], ["O", 0.2413, 0.5563, 0.6745], ["Y", 0.5416, 0.9547, 0.8816], ["O", 0.2869, 0.1607, 0.8672], ["O", 0.9868, 0.9675, 0.6296], ["O", 0.4552, 0.373, 0.8013], ["O", 0.67, 0.3379, 0.9613], ["O", 0.4837, 0.9853, 0.6265], ["O", 0.3811, 0.9974, 0.8528], ["Ta", 0.0227, 0.8474, 0.9386], ["O", 0.0191, 0.4946, 0.6253], ["Y", 0.68, 0.5392, 0.822], ["O", 0.6829, 0.6994, 0.682], ["Y", 0.9724, 0.1729, 0.7628], ["O", 0.0227, 0.1926, 0.9137], ["O", 0.3184, 0.6517, 0.6254], ["O", 0.5198, 0.9535, 0.7299], ["Y", 0.3318, 0.7549, 0.751], ["O", 0.4542, 0.6468, 0.7348], ["O", 0.873, 0.8176, 0.9148], ["Ta", 0.4436, 0.4778, 0.771], ["O", 0.3272, 0.184, 0.9594], ["O", 0.2707, 0.8952, 0.7257], ["O", 0.5065, 0.8306, 0.8431], ["O", 0.1501, 0.7841, 0.6243], ["O", 0.2531, 0.4182, 0.7657], ["Y", 0.3916, 0.1743, 0.8239], ["O", 0.1294, 0.5889, 0.7344], ["Y", 0.8172, 0.3733, 0.654], ["Y", 0.7082, 0.5218, 0.9355], ["O", 0.8148, 0.0063, 0.7352], ["O", 0.6689, 0.1727, 0.897], ["O", 0.0133, 0.0059, 0.9593], ["O", 0.4709, 0.9813, 0.9605], ["O", 0.0691, 0.2558, 0.7187], ["Y", 0.9383, 0.5129, 0.7633], ["O", 0.4127, 0.7499, 0.9039], ["O", 0.5435, 0.5206, 0.9624], ["O", 0.3147, 0.3552, 0.9152], ["O", 0.8614, 0.5963, 0.7308], ["O", 0.1499, 0.3152, 0.9625], ["Y", 0.9896, 0.0451, 0.7074], ["O", 0.8546, 0.461, 0.91], ["O", 0.5764, 0.3421, 0.9055], ["O", 0.9926, 0.8624, 0.68], ["O", 0.5892, 0.3287, 0.8489], ["O", 0.0792, 0.0373, 0.7481], ["Ta", 0.8321, 0.821, 0.6537], ["Y", 0.3461, 0.6213, 0.8644], ["Y", 0.4756, 0.3091, 0.655], ["O", 0.3403, 0.6623, 0.9629], ["Y", 0.2461, 0.0092, 0.7633], ["O", 0.6522, 0.3392, 0.6261], ["Y", 0.3448, 0.8527, 0.8176], ["Y", 0.0121, 0.8112, 0.8151], ["O", 0.5955, 0.5931, 0.9055], ["Y", 0.6481, 0.5188, 0.7098], ["Ta", 0.1916, 0.2112, 0.9367]]}, "definitions": "The barrier for holes is the channel's valence edge less the insulator's, and that for electrons is the insulator's conduction edge less the channel's. By our own rule, the glass's valence edge passes over one filled level for every 20 anions, which in oxides usually puts it 0.2 to 0.7 eV under the highest, and with nitrogen can put it further. Its conduction edge passes over up to as many empty levels that are spread over fewer than ten atoms.", "run_times": ["r²SCAN and HSE06 on the channel's crystal (4 atoms): 11 s on 16 vCPUs (Intel Xeon).", "melt, quench and vibrations of the glass with PET-MAD, 6 runs (97 atoms): 1,615 to 3,636 s each on 4 vCPUs (AMD EPYC).", "r²SCAN relaxation of the glass in the DFT code, 6 runs (97 atoms): 122 to 611 s each on 16 vCPUs (AMD EPYC, Intel Xeon).", "levels of the glass in the DFT code, once with HSE06 and twice with dielectric-dependent PBE0, 6 runs (97 atoms): 213 to 469 s each on 16 vCPUs (AMD EPYC, Intel Xeon).", "melt and quench of the insulator on the channel with PET-MAD, 10 runs (285 atoms): 750 to 3,340 s each on 16 vCPUs (AMD EPYC, Intel Xeon).", "r²SCAN relaxation of the stack in the DFT code, 10 runs (375 atoms): 489 to 903 s each on 16 vCPUs (AMD EPYC, Intel Xeon)."]}